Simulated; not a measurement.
{"formula": "Yb4Bi3O12", "space_group": "P1", "property": "magnetic ground state among collinear orders", "method": {"name": "r²SCAN", "program": "dft", "known_error": "On compounds of Ce, Yb and the actinides in our tests, it told rightly whether a magnet has a net moment or is an antiferromagnet in 29 of 41, and gave moments to 30 of 43 that have no magnetic order. Its competing phases and elements may have used any of our builds. Put on one zero, their energies agreed within 0.13 meV per atom in nine of ten, but about one magnetic run in fifty ended in another state."}, "notes": ["The moments are spins alone, and a site's is that within a sphere whose radius is about 0.4 of its atom's shortest bond.", "A label such as Yb1 counts that element's sites, in the structure's order.", "The values with spin–orbit coupling rest on a further run, with no atom moved and the spins started along c. All the others leave it out.", "r²SCAN binds trivalent Yb too weakly, by about 0.6 eV for each Yb atom beyond its usual error, and divalent YbCl₂ by 0.4, in our tests against measurement. It also puts Yb's filled 4f levels too high, which narrows the gap of a compound of divalent Yb or closes it.", "Beside the open 4f shell of trivalent Ce, Eu or Yb, the gap in r²SCAN usually opens at the 4f levels, and was 4 to 8 times too narrow in our tests on five oxides."], "caution": "Some of these results are doubtful; see the notes after them.", "values": {"magnetic_order": "antiferromagnetic", "kind_of_order_is_decided_in_this_method": true, "net_moment_μB_per_formula_unit": 0.0, "site_moments_μB": {"Yb1": [0.9, -0.9], "Yb2": [0.9, -0.9], "Yb3": [0.91, -0.91], "Yb4": [0.92, -0.92], "Bi2": [0.09, -0.09], "O2": [0.05, -0.05], "O4": [0.15, -0.15], "O5": [0.08, -0.08], "O7": [0.1, -0.1], "O8": [0.11, -0.11], "O10": [0.09, -0.09], "O12": [0.15, -0.15]}, "with_spin_orbit": {"sizes_of_spin_moments_μB": {"Yb": 0.83, "O": {"from": 0.0, "to": 0.15}}}, "without_it_on_the_same_k_points": {"sizes_of_spin_moments_μB": {"Yb": 0.91, "O": {"from": 0.0, "to": 0.15}}}, "list_of_orders": [{"order": "the ground state's order (spins opposed in none of the Yb1–Yb4 pairs at 3.58 Å, all of the Yb1–Yb3 pairs at 3.59 Å, none of the Yb3–Yb4 pairs at 3.64 Å and all of the Yb1–Yb3 pairs at 4.10 Å)", "energy_meV_per_magnetic_atom": -6.7}, {"order": "spins opposed in all of the Yb1–Yb4 pairs at 3.58 Å, none of the Yb1–Yb3 pairs at 3.59 Å, all of the Yb3–Yb4 pairs at 3.64 Å and all of the Yb1–Yb3 pairs at 4.10 Å", "energy_meV_per_magnetic_atom": -5.8}, {"order": "spins opposed in all of the Yb1–Yb4 pairs at 3.58 Å, all of the Yb1–Yb3 pairs at 3.59 Å, none of the Yb3–Yb4 pairs at 3.64 Å and all of the Yb1–Yb3 pairs at 4.10 Å", "energy_meV_per_magnetic_atom": -5.2}, {"order": "parallel spins", "energy_meV_per_magnetic_atom": 0}]}, "structure": {"cell": {"a": 6.484, "b": 6.493, "c": 6.548, "alpha": 99.42, "beta": 98.98, "gamma": 99.02}, "sites": [["Yb", "1a", 0, 0, 0], ["Yb", "1a", 0.0876, 0.5559, 0.2513], ["Yb", "1a", 0.3006, 0.1651, 0.5274], ["Yb", "1a", 0.8404, 0.4682, 0.7017], ["Bi", "1a", 0.3738, 0.7178, 0.7819], ["Bi", "1a", 0.5521, 0.2603, 0.0749], ["Bi", "1a", 0.7011, 0.8681, 0.3989], ["O", "1a", 0.0133, 0.9294, 0.3386], ["O", "1a", 0.1042, 0.6804, 0.9622], ["O", "1a", 0.12, 0.4405, 0.56], ["O", "1a", 0.267, 0.2757, 0.2154], ["O", "1a", 0.2676, 0.0513, 0.8199], ["O", "1a", 0.3801, 0.7947, 0.4216], ["O", "1a", 0.5195, 0.4262, 0.8094], ["O", "1a", 0.6345, 0.9215, 0.0834], ["O", "1a", 0.648, 0.1764, 0.4873], ["O", "1a", 0.7433, 0.547, 0.316], ["O", "1a", 0.7873, 0.8083, 0.7025], ["O", "1a", 0.8761, 0.2941, 0.9826]], "relaxed_in": "r²SCAN", "starting_structure": "a guess, made by putting other elements into another crystal's structure, and relaxing or resizing it with learned potentials"}, "ground_state": {"method": "r²SCAN", "program": "dft", "energy_above_hull_meV_per_atom": 14}, "notes_on_the_results": {"notes": ["By their coarse meshes of k-points, the list's energies can be several meV off.", "Spins are opposed in all of the Yb1–Yb3 pairs at 3.59 Å and in none of the Yb2–Yb4 pairs at 3.62 Å. The spins form (100) layers 1.3 to 3.4 Å apart, three up and three down.", "This is the lowest state found from 36 collinear starts. The list's distances and energies, per Yb, are from rougher runs with fewer k-points, on the structure relaxed from parallel spins. With the full k-points, and relaxed only where that promised a gain, this state lies 6.7 meV per Yb below parallel spins. Relaxing this order promised next to no gain, so its structure is the one to which the parallel start relaxed. The list leaves out further states, from −4.7 up.", "The ground state's band edges weren't searched for again with spin–orbit coupling, so its gap with that may be too wide."]}}